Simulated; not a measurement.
{"formula": "Ca4AlP", "space_group": "P2/c", "property": "relaxed structure and formation energy", "method": {"name": "r²SCAN", "program": "dft", "known_error": "On alloys and other crystals with few anions or none in our tests, it missed measured formation enthalpies by 0.05 eV per atom and volumes by 1.5% on average. Its competing phases and elements may have used any of our builds. Put on one zero, their energies agreed within 0.13 meV per atom in nine of ten, but about one magnetic run in fifty ended in another state."}, "notes": ["DFT took every step of the relaxation. No distortion of lower symmetry was looked for, except any that an order of spins or orbitals brings, so the crystal may be unstable against one.", "The hull is built from a list of measured and predicted phases of these elements, in the same method. Most of those were relaxed by a learned potential and then loosely by DFT, which in a few left the potential's cell as it was.", "The states at the Fermi level are averaged over about 0.1 eV.", "A label such as Ca1 counts that element's sites, in the structure's order.", "The formation energy is relative to fcc Ca, fcc Al and black P (measured enthalpies usually start from red P or else from white P, which lies higher).", "Our list of phases has no other structure of this formula, so none was compared."], "caution": "Some of these results are doubtful; see the notes after them.", "structure": {"cell": {"a": 7.188, "b": 7.525, "c": 7.495, "beta": 97.33}, "sites": [["Ca", "4g", 0.2288, 0.0761, 0.0995], ["Ca", "4g", 0.2535, 0.4499, 0.4973], ["Al", "2e", 0, 0.757, 0.25], ["P", "2f", 0.5, 0.3227, 0.25]], "relaxed_in": "r²SCAN", "before_relaxation": {"source": "a calculated one from the Open Quantum Materials Database", "space_group": "P2/c", "cell": {"a": 7.196, "b": 7.54, "c": 7.506, "beta": 97.93}, "sites": [["Ca", "4g", 0.2276, 0.0794, 0.1055], ["Ca", "4g", 0.2535, 0.4465, 0.4975], ["Al", "2e", 0, 0.7566, 0.25], ["P", "2f", 0.5, 0.3277, 0.25]]}}, "values": {"formation_energy_eV_per_atom": -0.588, "energy_above_hull_meV_per_atom": 84, "cohesive_energy_eV_per_atom": 3.14, "band_gap_eV": 0.0, "states_at_fermi_level_per_eV_per_atom": 0.31, "unenhanced_sommerfeld_coefficient_mJ_per_K2_per_mol_of_atoms": 0.72, "density_g_per_cm3": 1.8, "volume_Å3_per_atom": 33.51, "magnetic_order": "none", "dimensions_of_bonding": 3, "is_polar": false, "nearest_neighbours_Å": {"Ca–P": 2.82, "Ca–Al": 3.17}, "neighbours": {"Ca1": "1 P at 2.82 Å and 2 Al at 3.17 and 3.20 Å", "Ca2": "2 P at 2.89 and 2.97 Å and 2 Al at 3.20 and 3.35 Å", "Al": "8 Ca (2 at 3.17, 4 at 3.20 and 2 at 3.35 Å)", "P": "6 Ca (2 at 2.82, 2 at 2.89 and 2 at 2.97 Å)"}, "shortest_distances_of_other_pairs_Å": {"Ca–Ca": 3.62}, "lowest_mixture_of_other_formulas": [{"formula": "Ca8Al3", "space_group": "P-1", "share_of_atoms": 0.502, "formation_energy_eV_per_atom": -0.185, "structure_is_from": "the Materials Project"}, {"formula": "Ca5P3", "space_group": "P6_3/mcm", "share_of_atoms": 0.444, "formation_energy_eV_per_atom": -1.267, "structure_is_by_analogy": true}, {"formula": "Ca4Al5", "space_group": "P6_3/mmc", "share_of_atoms": 0.054, "formation_energy_eV_per_atom": -0.315, "structure_is_by_analogy": true}], "energy_above_that_mixture_meV_per_atom": 84}, "notes_on_the_results": {"notes": ["Started from a learned potential's guess instead, DFT relaxes the crystal into another form, which isn't clearly lower.", "No moments survive from a start with parallel spins."]}, "run_times": {"relaxation_and_ground_state": ["The learned potential PET-MAD, first guess at the structure, which DFT may not use (12 atoms): 11 s on 4 vCPUs (AMD EPYC).", "r²SCAN single point, 6 runs (12 atoms): from 11 s (96 k-points, light settings) to 89 s (36 k-points, spin-polarised) on 4 vCPUs (Intel Xeon), summing to 3.2 min.", "r²SCAN single point, 9 runs: from 7 s (12 atoms, 224 k-points) to 40 s (24 atoms, 48 k-points, spin-polarised, light settings) on 16 vCPUs, summing to 3.0 min.", "r²SCAN relaxation, 4 runs (12 atoms): from 11 s (36 k-points, 5 steps) to 26 s (96 k-points, 4 steps) on 16 vCPUs, summing to 73 s.", "r²SCAN single point with band energies (12 atoms, 126 k-points, bands at 197 k-points): 12 s on 16 vCPUs (AMD EPYC).", "Together these used 84 vCPU-minutes."]}}